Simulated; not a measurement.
{"formula": "Cu2HgSnSe4", "space_group": "Pmn2_1", "property": "Seebeck coefficient against doping and temperature", "of": {"carriers": "electrons"}, "method": {"name": "Boltzmann equation at a constant relaxation time, on HSE06's bands with spin–orbit coupling, as our own script fitted them to its levels and r²SCAN's", "program": "The DFT code and BoltzTraP2 26.3.1", "known_error": "In our tests on five undoped semimetals at 300 K, it had the wrong sign in two, and missed the measured coefficients by 8 to 79 μV/K, while it gave another, Fe₂VAl, a false gap of about 1 eV. In later tests with the DFT code on ScAs and WSi₂, whose bands overlap by over 1 eV, it had the right signs, and missed their small coefficients by up to 7 μV/K. In our tests on 16 doped crystals with gaps under 1 eV in r²SCAN, it missed 66 measured coefficients by 20 μV/K in the median, and nine in ten by under 70."}, "notes": ["BoltzTraP2 interpolated the bands from 97 k-points that symmetry leaves distinct, and misses further points near the edges by about 5 meV.", "The undoped values hang on the gap, and the coefficient above all on the assumption that electrons and holes have the same relaxation time. At 300 K they hold only for a perfect crystal, since a real one's defects can outnumber so few carriers.", "Each mass is that of one parabolic band with as many electrons and the same conductivity or Seebeck coefficient. Those are of the electrons alone, and count the undoped crystal's own among them.", "The values without an axis are for grains of all orientations side by side.", "While one sign of carrier conducts, the coefficient depends on how the relaxation time changes with energy, and not on its length. The second set of values has scattering in proportion to the density of states, which in doped crystals missed measurements by more, nearly always falling short, and sometimes had the wrong sign.", "Doping only moves the Fermi level in the static crystal's bands, which is crude at 10²¹ per cm³. Phonon drag and polarons are left out, and whether the crystal can be so doped or so heated isn't calculated.", "The remaining notes are on the crystal's structure and ground state.", "r²SCAN+rVV10 puts Cu's and Ag's filled d levels too high, so such a compound's gap is typically 0.6 to 1.1 eV too narrow, and can close."], "caution": "Some of these results are doubtful; see the notes after them.", "structure": {"cell": {"a": 8.212, "b": 7.027, "c": 6.734}, "sites": [["Cu", "4b", 0.2496, 0.1656, 0], ["Hg", "2a", 0, 0.3434, 0.4963], ["Sn", "2a", 0, 0.6696, 0.0016], ["Se", "2a", 0, 0.3152, 0.1011], ["Se", "2a", 0, 0.7033, 0.6192], ["Se", "4b", 0.2453, 0.8516, 0.1437]], "relaxed_in": "r²SCAN+rVV10", "starting_structure": "a calculated one from the Open Quantum Materials Database"}, "values": {"seebeck_coefficient_microvolt_per_K": null}, "ground_state": {"method": "r²SCAN+rVV10", "program": "dft", "energy_above_hull_meV_per_atom": 12, "magnetic_order": "none"}, "notes_on_the_results": {"notes": ["The fit to HSE06's levels misses by more than our check allows. So the figures are only a guide, and aren't counted as this crystal's values.", "The bands are r²SCAN's, corrected by a fit to HSE06's own levels at 60 k-points. Near the edges the fit misses a point that is left out of it by about 33 meV, on average.", "The bands have a gap of 0.31 eV, against next to no gap or overlap in r²SCAN with spin–orbit coupling. HSE06 was made self-consistent on a thin k-mesh, which can widen a narrow gap by about 0.05 eV.", "Within 0.3 eV of their bottom, the conduction bands have minima at Γ (one valley). Near the valence band's top the fit misses one of HSE06's own levels by 92 meV.", "If the real crystal has a gap, even HSE06 may leave it too narrow or closed, since the structure was relaxed without one, which can move the bonds that set it.", "The undoped crystal's own electrons and holes change the coefficient by 10 μV/K or more up to 10¹⁸ per cm³ at 600 K and up to 10¹⁸ at 900 K, and the second set's often at heavier doping and lower temperature too. Those values hang on the gap, and on giving electrons and holes the same relaxation time.", "A null Seebeck coefficient at one doping is where the Fermi level would lie over 0.5 eV beyond the gap, which wasn't calculated.", "The highest power factor is sought among the dopings of 10¹⁷ to 10²¹ per cm³ that give the coefficient the carriers' own sign, and leave the Fermi level within 0.5 eV of the gap. At 900 K it is still rising at one of those limits. At 900 K its coefficient is under 100 μV/K in size, so the carriers' own conduction of heat would leave a poor thermoelectric.", "The remaining notes are on the crystal's structure and ground state.", "Another structure of this formula, a measured one (COD 1531986) in space group I-42m, lies 6 meV per atom below the crystal."]}, "run_times": {"this_property": ["r²SCAN single point (16 atoms, 36 k-points): 21 s on 4 vCPUs (Intel Xeon).", "r²SCAN single point (16 atoms, 240 k-points): 37 s on 16 vCPUs (Intel Xeon).", "r²SCAN single point with band energies, 2 runs (16 atoms, 120 k-points): 56 s (bands at 138 k-points) and 1.9 min (bands at 360 k-points) on 16 vCPUs (Intel Xeon).", "r²SCAN single point with band energies, 2 runs (16 atoms, 120 k-points): 59 s (bands at 4 k-points) and 64 s (bands at 7 k-points) on 4 vCPUs (Intel Xeon).", "r²SCAN+SOC single point with band energies, 7 runs (16 atoms, 150 k-points): from 87 s (bands at 6 k-points) to 3.0 min (bands at 35 k-points) on 16 vCPUs (Intel Xeon), summing to 15 min.", "Gaussian-process model of a hybrid's correction to the bands, 5 runs: 1 to 3 s each on 4 vCPUs (Intel Xeon), summing to 11 s.", "HSE06+SOC single point with band energies, 9 runs (16 atoms, 12 k-points, bands at 6 k-points, light settings): 2.0 to 6.4 min each on 32 vCPUs, summing to 33 min.", "BoltzTraP2, band interpolation and Boltzmann transport (16 atoms, 18 bands, 97 irreducible k-points): 7 s on 4 vCPUs (Intel Xeon).", "BoltzTraP2, band interpolation and search for valleys (16 atoms, 18 bands, 97 irreducible k-points): 5 s on 4 vCPUs (Intel Xeon).", "Together these used 23 vCPU-hours."]}}